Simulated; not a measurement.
{"property": "XPS core-level shifts at a defect", "host": "orthorhombic Si₂N₂O", "formula": "Si2N2O", "space_group": "Cmc2_1", "defect": "Al on a site of Si next to O on a site of N", "symbol": "Al_Si–O_N(0)", "charge": 0, "series": ["Core-level shifts of Al in orthorhombic Si₂N₂O", "Core-level shifts of the host's atoms around a guest on a site of Si next to O on a site of N in orthorhombic Si₂N₂O"], "method": "Every value is calculated by DFT, and not measured, in the plane-wave PAW program VASP 6.6.1. The cell has 160 sites, on a lattice from r²SCAN in our DFT code, with one mean-value k-point, a cutoff of 410 eV and the PAW files Al_GW, N, O and Si_GW. The start is the lowest state of this charge in an earlier search of many sites, shapes and spins, in r²SCAN and HSE06. Its relaxation is in the meta-GGA r²SCAN, as a closed shell. That state's bonds, charges and core levels are used to choose at most three atoms, within 5.5 Å of the defect. On that structure, r²SCAN, the screened hybrid HSE06 and the GGA PBEsol give each one's binding energy as the difference of two total energies (ΔSCF), without and with a whole core hole. Its electron leaves the cell, the valence electrons relax, and the atoms and the other core electrons are held. The hole has no spin, and there is no spin–orbit coupling. Such an energy holds a constant of the PAW file, so only its shift is given, from a reference in the same supercell. Our own code aligns each cell with the perfect one by its far atoms' core levels, and takes out the potential of a charged defect's images, as Kumagai and Oba's point charges (Phys. Rev. B 89, 195205) in the crystal's calculated static permittivity. Bader charges are from critic2, with the smooth valence density summed in the whole density's basins, so they can differ from all-electron ones. The warm-ups start from neutral atoms' density, which in a charged cell draws a harmless warning from VASP's mixer (BRMIX).", "definitions": "A positive shift is to a higher binding energy. It's that between two peaks of one sample, with one Fermi level, in the limit of few defects. A defect that moves the Fermi level also moves all the peaks together, which isn't counted. A charged defect's own potential is counted, with no screening by free carriers or by a nearby defect of the other sign. The initial-state part is from the Kohn–Sham core level in the ground state, and the screening part is the rest, which is negative where the electrons screen the hole better than at the reference. The final state is the one that an SCF with a closed shell reached, and there are no satellites, widths or intensities. Few atoms lie beside a dilute defect, so a shift doesn't show that its peak could be seen. A small v is a vacancy.", "lab_check": "This method missed its lab check, whose mark was a mean miss of 25%. On 36 shifts of a host's atom with one or two known bonds changed, r²SCAN's mean miss was 0.63 eV, or 56% of the measured shifts' mean size (59% in HSE06 and 52% in PBEsol). Of the 34 that were measured at 0.3 eV or more, it gave 33 the right sign and 1 almost no shift, but it gave the smaller shift of Si–H in silicon the wrong sign. All are lines of O, C, Si, Ge or As, so no metal's line was checked, and none was measured at a lone defect in a bulk crystal. They are of the same bond at a surface, at an interface or in a film, where its strain, screening and charge differ. Our shift was too large in 13 of the 14 where our defect was charged (mostly O–H), and too small in 15 of the 22 where it was neutral. On 6 shifts between two forms of a guest, mostly in heavily doped or implanted samples, r²SCAN's mean miss was 2.55 eV (89%), with every sign right. Most of that miss is from two shifts in SiO₂ between forms of opposite charge, which it made about 2.5 times too large.", "known_error": "In our tests in r²SCAN, a cell about twice as large moved 35 shifts at 16 charged defects by a mean 0.02 eV (1.5% of their mean size) and at most 0.08, and 12 shifts at 6 neutral ones by a mean 0.04 eV (6%) and at most 0.15, at a deep defect in silicon. A cutoff of 600 eV with harder PAW files for the light elements moved 20 shifts by a mean 0.01 eV (0.7%). Like atoms' core levels in the perfect cells differ by up to 0.04 eV, and mostly by under 0.01, so a shift of under 0.1 eV means little. Searching 61 defects again, with three times the random moves, found a lower state at 7 of their 183 stable charges (4%).", "notes": ["In our tests on a few gas molecules, the frozen core of this PAW file for Al put two Al 2p shifts a mean 0.15 eV (12%) off all-electron ΔSCF's in PySCF."], "lines": [{"line": "Al 2p", "atom": "Al1", "which": "the defect's own Al", "neighbours_in_r²SCAN": "2 O at 1.69 to 1.88 Å and 2 N at 1.80 to 1.81 Å", "Bader_charge_in_r²SCAN_e": 2.45, "against": "the line of Al_Si(-1) in the same crystal", "shift_eV": {"r²SCAN": 1.57, "HSE06": 1.59, "PBEsol": 1.51}, "agreement_between_methods": "The three methods agree on the sign. They span 0.08 eV, or 5% of their mean size.", "parts_in_r²SCAN_eV": {"initial_state": 1.47, "screening": 0.1}, "alignment_and_images_included_in_r²SCAN_eV": 0.54, "reference_sites_in_r²SCAN": [{"neighbours": "1 O at 1.72 Å and 3 N at 1.83 to 1.84 Å", "Bader_charge_e": 2.44}]}, {"line": "O 1s", "atom": "O2", "which": "part of the defect itself, on no site of O's own or sharing one", "neighbours_in_r²SCAN": "2 Si at 1.72 to 1.73 Å and 1 Al at 1.88 Å", "Bader_charge_in_r²SCAN_e": -1.68, "against": "the line of O in the perfect crystal", "shift_eV": {"r²SCAN": 1.73, "HSE06": 1.77, "PBEsol": 1.68}, "agreement_between_methods": "The three methods agree on the sign. They span 0.09 eV, or 5% of their mean size.", "parts_in_r²SCAN_eV": {"initial_state": 1.77, "screening": -0.04}, "alignment_and_images_included_in_r²SCAN_eV": -0.01, "reference_sites_in_r²SCAN": [{"neighbours": "2 Si at 1.63 Å", "Bader_charge_e": -1.64}]}, {"line": "N 1s", "atom": "N6", "which": "the N whose bonds the defect changes most, or one of several such, which is on or near a site of its own, 1.8 Å from the nearest part of the defect", "neighbours_in_r²SCAN": "2 Si at 1.69 Å and 1 Al at 1.80 Å", "Bader_charge_in_r²SCAN_e": -2.31, "against": "the line of N in the perfect crystal", "shift_eV": {"r²SCAN": -0.74, "HSE06": -0.75, "PBEsol": -0.7}, "agreement_between_methods": "The three methods agree on the sign. They span 0.05 eV, or 7% of their mean size.", "parts_in_r²SCAN_eV": {"initial_state": -0.75, "screening": 0.01}, "alignment_and_images_included_in_r²SCAN_eV": -0.01, "reference_sites_in_r²SCAN": [{"neighbours": "3 Si at 1.72 to 1.73 Å", "Bader_charge_e": -2.31}]}], "structure_in_r²SCAN": {"shape": "One Al lies on a 4-fold site of Si, with 2 O at 1.69 to 1.88 Å and 2 N at 1.80 to 1.81 Å. One O lies on a 3-fold site of N, with 2 Si at 1.72 to 1.73 Å and 1 Al at 1.88 Å. Those two atoms are 1.88 Å apart.", "largest_force_eV_per_Å": 0.02, "triplet_above_the_closed_shell_at_this_structure_and_k_point_eV": 6.01, "nearest_and_most_shifted_atoms": {"columns": "atom, x, y and z (Å from the defect's middle), Bader charge (e), and initial-state shift (eV; Al 2p, N 1s, O 1s and Si 2p) from its own site in the perfect crystal, or for one of the defect's own atoms from its reference", "rows": ["Al1 0.232 0.102 0.904 +2.45 +1.47", "O2 -0.232 -0.102 -0.904 -1.68 +1.77", "O3 1.867 0.516 1.029 -1.63 -0.94", "Si4 -1.131 1.188 -1.600 +3.14 +0.72", "Si5 0.186 -1.631 -1.598 +3.15 +0.76", "N6 -0.856 1.340 1.636 -2.31 -0.75", "N7 -0.150 -1.520 1.617 -2.31 -0.73", "O8 -2.666 0.805 -1.315 -1.63 +0.37", "O9 1.753 -1.795 -1.288 -1.64 +0.35", "N10 -0.177 -1.449 -3.250 -2.31 +0.29", "N11 -0.739 -2.826 -0.814 -2.31 +0.26", "N12 -0.724 1.296 -3.247 -2.31 +0.28", "N13 -0.699 2.631 -0.801 -2.31 +0.26", "Si14 0.191 -1.608 3.275 +3.12 -0.27", "Si15 -1.130 1.164 3.295 +3.13 -0.32", "Si16 -1.132 2.824 0.880 +3.13 -0.21", "Si17 3.392 0.091 0.858 +3.13 -0.44"]}, "references": {"Al_Si(-1)": "One Al lies on a 4-fold site of Si, with 1 O at 1.72 Å and 3 N at 1.83 to 1.84 Å."}, "primitive_cell_Å": ["0.0000 0.0000 4.8559", "4.4423 2.7505 0.0000", "-4.4423 2.7505 0.0000"], "supercell_matrix": [[-2, 2, 1], [-2, -2, -1], [0, -2, 1]], "nearest_image_Å": 13.5}, "run_times": ["r²SCAN relaxation in VASP, with core levels and a triplet's single point, 2 runs (160 atoms): 698 to 783 s each on 16 vCPUs (AMD EPYC).", "r²SCAN relaxation of the perfect cell in VASP, with core levels (160 atoms): 292 s on 16 vCPUs (AMD EPYC).", "r²SCAN single point in VASP, and its Bader charges in critic2, 3 runs (160 atoms): 290 to 393 s each on 16 vCPUs (AMD EPYC).", "r²SCAN single points without a core hole and with each, in VASP, from a semilocal warm-up, 4 runs (160 atoms): 330 to 835 s each on 16 vCPUs (AMD EPYC).", "HSE06 single point without a core hole, in VASP, from a semilocal warm-up, 3 runs (160 atoms): 838 to 1,157 s each on 16 vCPUs (AMD EPYC).", "HSE06 single point with a core hole, in VASP, from a semilocal warm-up, 6 runs (160 atoms): 564 to 944 s each on 16 vCPUs (AMD EPYC, Intel Xeon).", "PBEsol single points without a core hole and with each, in VASP, from a semilocal warm-up, 4 runs (160 atoms): 149 to 285 s each on 16 vCPUs (AMD EPYC).", "PBEsol single point without a core hole, in VASP, from a semilocal warm-up (160 atoms): 70 s on 16 vCPUs (AMD EPYC)."]}